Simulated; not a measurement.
{"formula": "YPtCu", "space_group": "P-6m2", "property": "optical response and colour of a metal", "method": {"name": "r²SCAN", "program": "dft", "known_error": "In our tests on 21 metals, its reflectance near 633 nm missed the measured one by 4 percentage points in the median, but by 19 to 28 in copper, TiN and AuAl₂, and in an earlier test by 38 in VN."}, "notes": ["The spectrum is that of independent particles, without local fields or spin–orbit coupling. The free electrons' damping isn't calculated, but taken as 0.1 eV. The transitions between bands are smeared by 0.1 eV, and their lifetimes, which would smooth peaks and dips, are left out.", "A reflectance is a flat surface's at normal incidence, and the colour is that of its mirror reflection in daylight. They and ε are means over polarisations. The film is free-standing and has that mean ε, and the sunlight is AM1.5G. The sphere is far smaller than the wavelength, and a value for a range is a mean over photon energy. The dip is the lowest clear local minimum from 390 to 750 nm, and its place is only rough.", "r²SCAN puts the filled d bands of Cu too high, so any transitions from them begin too low, in a true metal by some tenths of an eV.", "The lowest plasmon is taken as the first energy at which ε₁ rises through zero with an ε₂ under 2, or under 5 if that zero is sharp. The strongest peak of energy loss can lie far higher. Over 8 eV ε₁ often grazes zero, so the plasmon can be many eV wide, and another zero could have counted. Its energy hasn't been tested against measurement."], "structure": {"cell": {"a": 4.292, "c": 3.617}, "sites": [["Y", "1a", 0, 0, 0], ["Pt", "1d", "1/3", "2/3", 0.5], ["Cu", "1f", "2/3", "1/3", 0.5]], "relaxed_in": "r²SCAN", "starting_structure": "a calculated one from the Alexandria database"}, "values": {"unscreened_plasma_energy_of_free_electrons_eV": 4.81, "least_unscreened_plasma_energy_over_polarisations_eV": 4.04, "polarisation_of_plasmon_and_onset": "across c", "lowest_plasmon_eV": 11.32, "interband_onset_eV": null, "reflectance_percent": {"450 nm": 52, "550 nm": 53, "633 nm": 52, "650 nm": 50}, "permittivity_at_633_nm": {"ε1": 3.3, "ε2": 19}, "dip_in_reflectance": {"wavelength_nm": 700, "reflectance_percent": 46}, "interband_ε2": {"0.5 eV": 41, "0.75 eV": 34, "1 eV": 35, "1.25 eV": 20, "1.5 eV": 15, "2 eV": 19, "3 eV": 14, "5 eV": 7.2}, "colour_CIELAB": {"L*": 78, "a*": -1, "b*": 1, "C*": 1}, "sunlight_absorbed_by_an_opaque_piece_percent": 42, "daylight_through_a_10_nm_film_percent": 23, "width_of_hyperbolic_range_eV": 0.0, "absorption_of_a_small_sphere_in_water_um2_per_um3": {"400 to 700 nm": 15, "700 to 1350 nm": 6.9}, "mean_interband_ε2_from_800_to_2500_nm": 29}, "ground_state": {"method": "r²SCAN", "program": "dft", "energy_above_hull_meV_per_atom": 98, "magnetic_order": "none"}, "notes_on_the_results": {"notes": ["The free electrons' plasma energy is 4.81 eV (5.2 across c and 4.0 along c). The plasmon is given for light polarised across c, where the crystal conducts best. That polarisation's ε₁ first rises through zero at 1.71 eV, but with an ε₂ of 11 that is too damped to count as a plasmon. The lowest zero that is sharp, or has little loss, is the plasmon at 11.32 eV. By axis, the lowest plasmons are: none under 8 eV (a zero at 1.71 eV is too damped) across c and 7.95 eV (a zero at 1.27 eV is too damped) along c.", "Up to 8 eV, the mean ε₂ of the transitions between bands has local peaks of 41 at 0.5 eV and 20 at 2.1 eV. For light polarised across c, the ε₂ of the transitions between bands is already over 1 at 0.3 eV, the lowest energy that is looked at, so no onset is given. A clear window, in which it stays under 1 just above the plasmon, is looked for only where the plasmon lies under 5 eV.", "At 633 nm, by axis, ε is 7.4 + 19i across c and −5.1 + 18i along c. Depending on the polarisation, it reflects 49% across c and 58% along c, a contrast of 9 points.", "Between 0.5 and 5 eV, a small sphere of it in water absorbs with its most prominent peak at 1.68 eV, where its cross-section for each volume is 12 μm² per μm³ and ε is −1.2 + 11i for the polarisation that absorbs most. By 5 eV that cross-section has risen further, to 70. The sphere's plasmon needs ε₁ near −3.5 and a small ε₂.", "From 2.24 eV to 3.00 eV, ε₁ is negative for one polarisation and positive for another, and that is the widest of several such stretches. But to count as hyperbolic it has to be larger in size than ε₂ in both, and no such range is 0.05 eV wide. Within that stretch it comes nearest at 2.52 eV, where ε is −3.5 + 17i across c and 1.9 + 13i along c.", "The remaining notes are on the crystal's structure and ground state.", "Another structure of this formula, one from Alexandria in space group Cmcm, lies 57 meV per atom below the crystal."]}, "run_times": {"this_property": ["r²SCAN single point with independent-particle optics (3 atoms, 1,200 k-points, 53 bands, k·p interpolation between the k-points): 29 s on 4 vCPUs (Intel Xeon)."]}}